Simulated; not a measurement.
{"formula": "IrP3", "space_group": "Im-3", "property": "point defect", "of": {"defect": "Si on P's site"}, "method": {"name": "DD-RSH-CAM supercell at one k-point, with the atoms held where r²SCAN left them after a search in PBEsol, and corrected for its size", "program": "VASP 6.6.1, with our DFT code for the band gap and the permittivities, and pydefect 0.10.1 for the correction", "known_error": "Four deep acceptors' levels were 0.4 to 1.2 eV deeper than measured."}, "notes": ["Charges from +1 to −1 were calculated, in a supercell of 64 atoms whose images lie 11.4 Å apart. There, at one mean-value k-point, away from Γ, VASP relaxed six defect structures with PBEsol, and then, with r²SCAN, the best at each charge that the defect held. A relaxation stops, often at its first step in the second functional, once it is predicted to gain under 4 meV more in the first or 8 meV in the second, and that gain is counted. One that runs out of steps may have up to 50 meV left. The size correction (after Kumagai and Oba) uses a static permittivity of 15.9.", "This method can miss carriers that trap themselves on low-spin Co in its oxides, so it may miss one on Ir here, and a shallow level may in truth be deep.", "Only the nearest neighbours are listed, so longer bonds may be left out.", "A shallow level's depth isn't the hybrid's own, since the model takes its mass and permittivity from the study in r²SCAN."], "caution": "Some of these results are doubtful; see the notes after them.", "values": {"host_band_gap_eV": 0.51, "stable_charges": [0, -1], "transition_levels": [{"charges": "0/-1", "above_valence_band_eV": 0.0, "below_conduction_band_eV": 0.51, "kind": "shallow acceptor"}]}, "structure": {"cell": {"a": 8.043}, "sites": [["Ir", "8c", 0.25, 0.25, 0.25], ["P", "24g", 0, 0.1392, 0.3542]], "relaxed_in": "r²SCAN", "starting_structure": "a calculated one from the Materials Project"}, "ground_state": {"method": "r²SCAN", "program": "our DFT code", "energy_above_hull_meV_per_atom": 0, "magnetic_order": "none"}, "notes_on_the_results": {"notes": ["VASP then ran DD-RSH-CAM on two of the defect's structures and on the perfect cell, with the atoms held. Those are the states that were stable in r²SCAN or might become so, and the hybrid hasn't tested any other charge. The valence-band top is the perfect cell's highest level, moved by r²SCAN's step from its k-point to the true top, and the gap of 0.5 eV is DD-RSH-CAM's by our DFT code. These values leave out spin–orbit coupling, which widens the ground state's gap by 0.06 eV. DD-RSH-CAM's share of exact exchange falls from 100% at short range to 8% at long range, which is the inverse of the crystal's electronic permittivity, and is half way between at 0.3 Å. Where a band edge is made of d levels whose shell isn't full, DD-RSH-CAM's gap can be far too wide: by 1 to 3 eV in the monoxides from MnO to NiO (Liu et al., 2020, J. Phys.: Condens. Matter 32, 015502). In our tests it is 0.7 eV too wide in TiO₂, whose shell is empty, and in LiCoO₂, whose cobalt has no moment, it is 6.5 eV where HSE06 gives 4.2.", "As the Fermi level rises through the gap, the defect's charge goes from 0 to −1. (0/−1) is shallow: no deeper state of its hole was found, and a hydrogen-like model with a calculated band mass of 0.16 free-electron masses binds it by under 0.01 eV. No positive state was found to be stable in the gap.", "Counting from the valence-band top, the study from r²SCAN's energies, in HSE06's gap of 0.7 eV, has (0/−1) shallow, under 0.01 eV from the valence-band top by a hydrogen-like model.", "At a charge of −1, it has 2 P at 2.27 to 2.36 Å and 2 Ir at 2.38 Å, where P had 2 P at 2.24 to 2.35 Å and 2 Ir at 2.35 Å.", "In DD-RSH-CAM some of the charge is in a band at a charge of 0, so that state is left out.", "These further numbers aren't settled. A state at a charge of 0 isn't counted, since some of the charge is in a band. If it is counted, then by DD-RSH-CAM's own states, at 0 and −1, (0/−1) lies 0.67 eV inside the valence band. The energy of so spread a hole depends on the cell. At its one k-point, the perfect crystal's highest filled level lies 1.04 eV below the valence-band top, and the hole gains up to 0.14 eV by exchange with itself.", "The remaining notes are on the crystal's structure and ground state.", "In r²SCAN, a gap as narrow as this crystal's is often half the real one, or less."]}, "run_times": {"this_property": ["Our DFT code, r²SCAN DFPT permittivity and Born charges with their ground state (16 atoms, 6×6×6 k-mesh, further k-points of its own for the field's response): 26 s on 16 vCPUs (AMD EPYC).", "Our DFT code, RPA@r²SCAN dielectric matrix at one q-point with its ground state (16 atoms, 2 k-points, 1,085 empty bands, 150 eV screening cutoff): 19 s on 16 vCPUs (AMD EPYC).", "Our DFT code, DD-RSH-CAM single point (16 atoms, 4×4×4 k-mesh): 25 s on 16 vCPUs (AMD EPYC).", "Our DFT code, DD-RSH-CAM's screened stand-in single point with band energies (16 atoms, 4×4×4 k-mesh, bands at 2 k-points): 47 s on 16 vCPUs (AMD EPYC).", "Our DFT code, r²SCAN single point (16 atoms, 32 k-points): 8 s on 4 vCPUs (AMD EPYC).", "Our DFT code, HSE06 single point with band energies (16 atoms, 4×4×4 k-mesh, bands at 2 k-points): 63 s on 16 vCPUs (AMD EPYC).", "Our DFT code, r²SCAN single point with band energies (16 atoms, 5×5×5 k-mesh, bands at 4 k-points): 10 s on 4 vCPUs (AMD EPYC).", "Our DFT code, r²SCAN DFPT Γ-point phonons, permittivity and Born charges with their ground state (16 atoms, 6×6×6 k-mesh, further k-points of its own for the field's response): 79 s on 16 vCPUs (AMD EPYC).", "pydefect, finite-size charge corrections, 6 runs: 2 to 3 s each on 4 vCPUs (AMD EPYC), summing to 17 s.", "Its runs, timed or not, include those on the perfect crystal, and the semilocal search for the defect's structures."]}}